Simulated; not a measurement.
{"formula": "C26H42Cl4N4O", "space_group": "P1", "property": "effective masses", "method": {"name": "r²SCAN+rVV10 without spin–orbit coupling or phonons, as the bare bands' conductivity masses, averaged over each edge's carriers at 300 K", "program": "The DFT code and BoltzTraP2 26.3.1"}, "notes": ["A carrier's mass is the harmonic mean over directions.", "The distance to the next band is the least at one k-point, among the states within 0.1 eV of the edge.", "A density-of-states mass gives the effective density of states at 300 K, and can lie under the conductivity mass where a band isn't parabolic.", "Values are capped at 50 mₑ. A heavier mass is only rough, and the interpolation's noise can make it far too light.", "Coordinates of k are in the reciprocal axes of the conventional cell.", "The remaining notes are on the crystal's structure and ground state.", "In a crystal of molecules, the gap in r²SCAN+rVV10 was typically 35 to 45% narrower than by G₀W₀ in our tests."], "structure": {"cell": {"a": 6.685, "b": 9.32, "c": 11.32, "alpha": 103.81, "beta": 91.97, "gamma": 97.9}, "sites": [["C", "1a", 0, 0, 0], ["C", "1a", -0.0257, 0.3861, 0.5194], ["C", "1a", 0.0221, 0.5169, 0.4633], ["C", "1a", 0.0584, 0.6668, 0.5571], ["C", "1a", 0.0912, 0.5071, 0.8879], ["C", "1a", 0.0828, 0.8008, 0.5002], ["C", "1a", 0.1454, 0.3077, 0.9781], ["C", "1a", 0.1223, 0.3376, 0.5825], ["C", "1a", 0.1208, 0.6862, 0.2745], ["C", "1a", 0.1549, 0.5247, 0.2607], ["C", "1a", 0.22, 0.4402, 0.9473], ["C", "1a", 0.2213, 0.7914, 0.3939], ["C", "1a", 0.4024, 0.5824, 0.4344], ["C", "1a", 0.4247, 0.7439, 0.4215], ["C", "1a", 0.5106, 0.0388, 0.057], ["C", "1a", 0.5295, 0.8743, 0.0437], ["C", "1a", 0.7303, 0.8526, 0.1028], ["C", "1a", 0.7342, 0.1844, 0.5552], ["C", "1a", 0.7858, 0.9731, 0.2222], ["C", "1a", 0.7781, 0.3087, 0.5077], ["C", "1a", 0.8018, 0.1323, 0.2044], ["C", "1a", 0.8208, 0.318, 0.8906], ["C", "1a", 0.8495, 0.0993, 0.9764], ["C", "1a", 0.9003, 0.8482, 0.0146], ["C", "1a", 0.888, 0.1396, 0.6153], ["C", "1a", 0.9437, 0.244, 0.9492], ["H", "1a", 0.0186, 0.7937, 0.0469], ["H", "1a", -0.0414, 0.6913, 0.2669], ["H", "1a", 0.0211, 0.447, 0.217], ["H", "1a", 0.0949, 0.9846, 0.9224], ["H", "1a", 0.0998, 0.057, 0.081], ["H", "1a", 0.1382, 0.608, 0.8583], ["H", "1a", 0.1428, 0.899, 0.5729], ["H", "1a", 0.1887, 0.1807, 0.6738], ["H", "1a", 0.1905, 0.6705, 0.6184], ["H", "1a", 0.1851, 0.7231, 0.1972], ["H", "1a", 0.2481, 0.2563, 0.0253], ["H", "1a", 0.2209, 0.3819, 0.3657], ["H", "1a", 0.2786, 0.391, 0.6007], ["H", "1a", 0.2513, 0.904, 0.3792], ["H", "1a", 0.2871, 0.4991, 0.2102], ["H", "1a", 0.3775, 0.4888, 0.9685], ["H", "1a", 0.4039, 0.8259, 0.0884], ["H", "1a", 0.427, 0.0822, 0.1357], ["H", "1a", 0.4248, 0.5755, 0.5285], ["H", "1a", 0.4408, 0.0582, 0.9749], ["H", "1a", 0.5029, 0.8179, 0.5048], ["H", "1a", 0.5132, 0.8129, 0.9478], ["H", "1a", 0.5095, 0.521, 0.3801], ["H", "1a", 0.5209, 0.753, 0.3465], ["H", "1a", 0.5757, 0.9217, 0.7194], ["H", "1a", 0.582, 0.1239, 0.5459], ["H", "1a", 0.6521, 0.7722, 0.7201], ["H", "1a", 0.662, 0.2764, 0.8626], ["H", "1a", 0.6847, 0.2461, 0.093], ["H", "1a", 0.6691, 0.9589, 0.2857], ["H", "1a", 0.6572, 0.3424, 0.459], ["H", "1a", 0.7061, 0.7434, 0.1243], ["H", "1a", 0.7129, 0.2, 0.2682], ["H", "1a", 0.7473, 0.0381, 0.8977], ["H", "1a", 0.7933, 0.4947, 0.8182], ["H", "1a", 0.8385, 0.778, 0.9255], ["H", "1a", 0.8682, 0.0433, 0.6541], ["H", "1a", 0.8931, 0.5147, 0.4002], ["H", "1a", 0.9298, 0.9611, 0.2649], ["H", "1a", 0.9581, 0.1878, 0.2152], ["H", "1a", 0.9285, 0.6714, 0.6133], ["H", "1a", 0.9331, 0.8179, 0.4685], ["O", "1a", 0.6956, 0.8721, 0.7085], ["N", "1a", 0.0746, 0.2184, 0.628], ["N", "1a", 0.1991, 0.4953, 0.3825], ["N", "1a", 0.713, 0.1348, 0.0817], ["N", "1a", 0.8963, 0.4446, 0.862], ["Cl", "1a", 0.3043, 0.1809, 0.3393], ["Cl", "1a", 0.3669, 0.082, 0.7617], ["Cl", "1a", 0.5582, 0.553, 0.7423], ["Cl", "1a", 0.6408, 0.457, 0.1484]], "relaxed_in": "r²SCAN+rVV10", "starting_structure": "a measured one from the Crystallography Open Database"}, "values": {"electron_mass_mₑ": 47, "electron_masses_by_direction_mₑ": {"at 2° from c": 20, "at 8° from a": "over 50", "at 8° from the normal to the ac plane": "over 50"}, "electron_density_of_states_mass_mₑ": 14, "effective_density_of_conduction_states_at_300_K_per_cm3": 1.2e+21, "conduction_bottom_at": "zone-boundary point k = (0.5, 0, 0)", "distance_to_the_next_conduction_band_eV": 0.15, "hole_mass_mₑ": "over 50", "hole_masses_by_direction_mₑ": {"at 3° from b": 27, "at 15° from [10−1]": "over 50", "at 23° from [101]": "over 50"}, "hole_density_of_states_mass_mₑ": 17, "effective_density_of_valence_states_at_300_K_per_cm3": 1.8e+21, "valence_top_at": "zone-boundary point k = (0, 0.5, −0.5)", "distance_to_the_next_valence_band_eV": 0.05}, "ground_state": {"method": "r²SCAN+rVV10", "program": "dft", "energy_above_hull_meV_per_atom": 144, "magnetic_order": "none"}, "notes_on_the_results": {"notes": ["Electrons, whose edge lies at the zone-boundary point k = (0.5, 0, 0): 19.6 mₑ at 2° from c, 120 at 8° from a and 230 at 8° from the normal to the ac plane, with a harmonic mean of 46.9. Their density-of-states mass, with all bands and valleys, is 13.5 mₑ. At the edge's own wavevector, the next band lies 0.26 eV higher. Among the states within 0.1 eV of the edge, that vertical distance falls to about 0.15 eV.", "Holes, whose edge lies at the zone-boundary point k = (0, 0.5, −0.5): 27.1 mₑ at 3° from b, 120 at 15° from [10−1] and 660 at 23° from [101], with a harmonic mean of 64. Their density-of-states mass, with all bands and valleys, is 17.0 mₑ. At the edge's own wavevector, the next band lies 0.12 eV lower. Among the states within 0.1 eV of the edge, that vertical distance falls to about 0.05 eV.", "The remaining notes are on the crystal's structure and ground state.", "Its volume ends 6% smaller than in the measured structure from which it began. The calculation leaves out thermal and zero-point expansion."], "on_the_method": {"known_error": "We have no test on crystals of molecules or on bands as narrow as its electrons' and holes', whose masses depend strongly on the functional, and whose real carriers often hop as small polarons."}}, "run_times": {"this_property": ["r²SCAN+rVV10 single point with band energies, 5 runs (77 atoms, 18 k-points): from 29 s (bands at 1 k-point) to 3.6 min (bands at 320 k-points) on 16 vCPUs (Intel Xeon), summing to 11 min.", "BoltzTraP2, band interpolation and Boltzmann transport (77 atoms, 11 bands, 105 irreducible k-points): 3 s on 4 vCPUs (Intel Xeon).", "Together these used 2.8 vCPU-hours."]}}